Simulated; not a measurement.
{"formula": "CuNi3Sn2S8", "space_group": "Imm2", "property": "magnetic ordering temperature, exchange couplings and magnons", "method": {"name": "r²SCAN linear response, with a classical Monte Carlo", "program": "The DFT code and UppASD 6.0.2"}, "notes": ["The spins are turned slightly, with all the electrons free to relax, and the energy is mapped on E = −Σ J e·e over pairs of unit vectors, so a positive J favours parallel spins.", "In a ferrimagnet the Curie–Weiss temperature describes only the susceptibility far above the transition, and says little about the transition itself.", "The Curie–Weiss temperature is much rougher than an ordering temperature, and can have the wrong sign where couplings compete.", "A coupling's neighbours are the number of such pairs that an atom of its first site has, on average.", "An element's sites are numbered as they come in the structure.", "The values leave out spin–orbit coupling.", "The remaining notes are on the crystal's structure and ground state.", "Without a U, r²SCAN can turn an insulating sulfide or selenide with moments into a metal, as r²SCAN did GaV₄S₈ in our tests, though most such metals had no gap in HSE06 either.", "r²SCAN can give a metal moments that are too large, or that the real one lacks, and can choose the wrong order."], "caution": "The crystal's structure or ground state is in some doubt; see the notes after the results.", "values": {"curie_temperature_K": 263, "mean_field_temperature_K": 392, "curie_weiss_temperature_K": -184, "model_keeps_the_order": true, "magnon_bandwidth_meV": 205, "spin_wave_stiffness_meV_Å2": 1500, "exchange_stiffness_pJ_per_m": 2.4, "mean_spins_with_what_they_induce_μB": {"Ni1": 1.5, "Ni2": 1.25}, "chief_couplings": [{"pair": "Ni2–Ni2", "distance_Å": 3.5, "neighbours": 1, "spins": "parallel", "J_meV": 11.3}, {"pair": "Ni2–Ni2", "distance_Å": 3.53, "neighbours": 1, "spins": "parallel", "J_meV": 13.8}, {"pair": "Ni2–Ni2", "distance_Å": 7.11, "neighbours": 4, "spins": "parallel", "J_meV": 1.8}, {"pair": "Ni2–Ni2", "distance_Å": 7.11, "neighbours": 4, "spins": "parallel", "J_meV": 0.2}, {"pair": "Ni2–Ni2", "distance_Å": 7.22, "neighbours": 2, "spins": "parallel", "J_meV": 3.9}, {"pair": "Ni1–Ni2", "distance_Å": 4.17, "neighbours": 4, "spins": "opposed", "J_meV": -16.1}, {"pair": "Ni1–Ni2", "distance_Å": 4.28, "neighbours": 2, "spins": "opposed", "J_meV": -24.8}]}, "structure": {"cell": {"a": 7.032, "b": 7.222, "c": 10.03}, "sites": [["Cu", "2a", 0, 0, 0], ["Ni", "2b", 0, 0.5, 0.2766], ["Ni", "4c", 0.2513, 0, 0.3866], ["Sn", "4d", 0, 0.2512, 0.6388], ["S", "4c", 0.246, 0, 0.1492], ["S", "4c", 0.258, 0, 0.6262], ["S", "4d", 0, 0.2261, 0.3853], ["S", "4d", 0, 0.274, 0.8881]], "relaxed_in": "r²SCAN", "starting_structure": "a calculated one from the Materials Project"}, "ground_state": {"method": "r²SCAN", "program": "dft", "energy_above_hull_meV_per_atom": 42, "magnetic_order": "ferrimagnetic", "kind_of_order_is_decided_in_this_method": false}, "notes_on_the_results": {"notes": ["In this calculation it is a metal.", "All of one atom's couplings add up to: Ni1 +118, Ni2 +91.6 meV. In such a sum each counts as positive where it favours this order. The model fades them out between 12 and 24 Å, and each sum is of the faded ones, though the chief couplings are given whole. In the model, parallel spins lie 71 meV per spin above this order, with the structure held.", "In the model this order is stable against every small turn, so no spiral, canting or other order lies lower.", "The magnons are from linear spin-wave theory without anisotropy. Their stiffness is the geometric mean of three principal values that run from 1000 to 2500 meV Å². The higher magnons would be broadened by the electrons' spin flips.", "The response is on a k-mesh of 343 points, with a smearing of 0.1 eV.", "A metal's distant couplings converge slowly. In our test on 142 metals of up to 16 atoms, by the force theorem, a k-mesh 1.5 times as fine, with the couplings faded out by 36 Å, changed the mean-field temperature by a median 1%. It changed those stiffnesses and magnon speeds that we would give as values by a median 3%, and one in ten by over 14%, and it reversed the order's stability against small turns in 9 of the metals.", "The remaining notes are on the crystal's structure and ground state.", "The magnetic order is undecided, since the lowest states are too close to rank with confidence."]}, "run_times": {"this_property": ["r²SCAN single point (14 atoms, 72 k-points, spin-polarised, light settings): 25 s on 4 vCPUs (AMD EPYC).", "r²SCAN single point with exchange couplings (14 atoms, 7×7×7 k-mesh, spin-polarised): 11 min on 16 vCPUs (Intel Xeon).", "UppASD, classical Heisenberg Monte Carlo temperature scan with the model's ground state and spin waves (3 spins and 1,016 couplings per cell, supercells of some thousands of spins): 6.0 min on 2 vCPUs (AMD EPYC).", "Together these used 3.1 vCPU-hours."]}}